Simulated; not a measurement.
{"formula": "FeCO3", "space_group": "R-3c", "property": "how the gap and the moments change with volume and pressure", "method": {"name": "a calculation under pressure, starting from the crystal as relaxed in optB88-vdW", "program": "VASP 6.6.1", "run_in": "optB88-vdW", "as_run": ["VASP calculated the response to pressure, in optB88-vdW."], "in_general": "The crystal is held at 2% less and more volume, or 1% if its gap is narrow, with its shape and atoms relaxed, in the ground state's own method and magnetic order. The gap is that method's own, and not a hybrid's. No slope counts where the two sides differ widely, as when another band edge or spin state takes over. Our DFT code or VASP gives each cell's forces, stress, moments and levels. Our DFT code relaxes the atoms, and our own scripts do so for VASP, whose stress they correct for its cutoff. They also choose the cells and take differences."}, "notes": ["These calculations were built for searches that have targets. A number that is said to meet or count for no target, or not to be judged, is one that we don't rely on."], "caution": "Some of these results are doubtful; see the notes after them.", "values": {"gap's_slope_with_the_logarithm_of_the_volume_in_eV": null, "gap's_slope_with_pressure_in_meV_per_GPa": null, "least_direct_gap's_slope_with_the_logarithm_of_the_volume_in_eV": null, "growth_of_the_moments_for_1%_more_volume_in_%": 0.12, "bulk_modulus_under_hydrostatic_pressure_in_GPa": 112}, "structure": {"cell": {"a": 4.702, "c": 15.204}, "sites": [["Fe", "6b", 0, 0, 0], ["C", "6a", 0, 0, 0.25], ["O", "18e", 0.2758, 0, 0.25]], "relaxed_in": "optB88-vdW", "starting_structure": "a measured one from the Crystallography Open Database"}, "notes_on_the_results": {"notes": ["VASP calculated the response to pressure, in optB88-vdW.", "Under pressure: with 1% less and more volume (steps of 0.01 in ln V), and the shape and atoms relaxed, in the same magnetic order, the pressure changes by +1.15 and −1.10 GPa, which is a bulk modulus of 112 GPa. Each 1% of volume changes a by 0.19% and c by 0.61%.", "The optB88-vdW gap changes by −10 meV when squeezed and by +6 meV when stretched. Those make no single slope. The squeezed side alone gives a dE/d ln V of 0.97 eV and the stretched side 0.55, and neither counts for a target.", "The least direct gap changes by −9 meV when squeezed and by +5 meV when stretched. Those make no single slope. The squeezed side alone gives a dE/d ln V of 0.95 eV and the stretched side 0.49, and neither counts for a target.", "The integral of the spin density's size, which is 0.77 μB per atom, changes by −0.12% when squeezed and by +0.12% when stretched, so d ln m/d ln V is 0.12."]}, "run_times": {"this_calculation": ["The learned potential PET-OMat, finite-difference Hessian to precondition DFT's relaxation, 9 runs (20 atoms): 9 to 15 s each on 4 vCPUs (Intel Xeon), summing to 1.8 min.", "VASP, optB88-vdW relaxation in a fixed cell, 9 runs (20 atoms, 200 k-points, spin-polarised): from 24 min (2 steps) to 59 min (5 steps) on 32 vCPUs, summing to 6.3 h.", "VASP, optB88-vdW single point with band energies, 3 runs (20 atoms, 200 k-points, bands at 60 k-points, spin-polarised): 19 to 47 min each on 32 vCPUs, summing to 1.7 h.", "Together these used 256 vCPU-hours."]}}